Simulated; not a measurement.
{"material": "La₀.₅Y₀.₅Al₀.₂₅Sc₀.₇₅O₃/BiScO₃ on La₀.₅Y₀.₅Al₀.₂₅Sc₀.₇₅O₃(001)", "family": "junctions of perovskite oxides", "design": {"substrate": "La0.5Y0.5Al0.25Sc0.75O3", "face": "001", "first": "La0.5Y0.5Al0.25Sc0.75O3", "second": "BiScO3"}, "junction": "La₀.₅Y₀.₅Al₀.₂₅Sc₀.₇₅O₃/BiScO₃ on La₀.₅Y₀.₅Al₀.₂₅Sc₀.₇₅O₃(001)", "structure": "perovskite", "substrate": "La₀.₅Y₀.₅Al₀.₂₅Sc₀.₇₅O₃", "face": "(001)", "method": {"program": "dft", "version": "0.2.0 for most permittivities and relaxations of superlattices", "settings": "PAW at 520 eV. Each layer is relaxed in r²SCAN as a strained bulk crystal. Its band edges are those of a dielectric-dependent hybrid, which is PBE0 with its share of exact exchange set once to the inverse of the layer's electronic permittivity in r²SCAN. r²SCAN adds the shifts from a finer k-mesh and from spin–orbit coupling. The potentials at the atoms of an r²SCAN superlattice line up the two layers, whose middles are held while the interfaces relax, and the barriers are the mean of its two interfaces'."}, "check_against_measurements": {"summary": "The barrier for holes was compared with five measured junctions (Schafranek et al., 2011; Treske et al., 2015; Baniecki et al., 2017; Kim et al., 2019; Hoffmann et al., 2026), which are too few for a verdict. Two of the five are photoemission values that their authors think 0.3 and 0.4 eV too small, and two more junctions were left out since laboratories disagree. Its mean error was 0.58 eV in a value, more than the measured values' mean size of 0.34 eV, and 0.43 eV in a change between two junctions, which beats predicting no change (0.73 eV) only through one of the five. Two barriers calculated as 1.1 eV were measured as 0.16 and 0.30 eV, and one calculated as −0.54 eV as 0.15 eV. HSE06, which hadn't been chosen beforehand, did better on the same five, with 0.37 eV in a value and 0.16 eV in a change. The barrier for electrons did worse than predicting no change, with a mean error of 1.2 eV on six junctions, whose values were derived from valence offsets and gaps, or from tunnelling fits that their authors call underestimates (Kim et al., 2017 and 2019; Cho et al., 2021). Alloys and the gaps are unchecked.", "properties": {"barrier for holes": {"bar": "missed, with too few cases, an error in a change of 0.43 eV, against a bar of 0.35 and 0.73 for predicting no change, and an error in a value of 0.58 eV, against a bar of 0.17", "least_change_taken_as_resolved": "0.75 eV"}}, "failed": {"barrier for electrons": "an error in a change of 0.83 eV, against a bar of 0.13 and 0.27 for predicting no change"}}, "warnings": "An alloy is one small ordered cell, the interfaces are undoped, and the atoms don't vibrate. Whether a layer could be grown, or would relax its strain, separate or take another structure, is untested. Each bulk layer keeps a centre of inversion, so a ferroelectric is calculated unpolarised. The superlattice's free planes can polarise. In five junctions with a titanate, barring their moves in the plane changed the r²SCAN line-up by up to 0.05 eV. Relaxed in the DFT code's r²SCAN, eleven alloys' lattice constants lay from 0.1% below to 0.8% above the interpolated ones, so an alloy's strains can be out by that much. Two B cations in equal amounts are in rock-salt order, whose gap may be far from a random alloy's. The layers share an AO plane at one interface and a BO₂ plane at the other, and the barriers are the mean of the two. Those planes leave no charge even where the cations' valences differ, so any electron gas is left out.", "definitions": "The barrier for electrons is the second layer's conduction edge less the first's, and that for holes is the first's valence edge less the second's. Of the four methods, the last is the result, and the only one that the check against measurements speaks of. The substrate only sets the lattice in the plane. Strain is positive under tension, against a lattice that in an alloy is interpolated linearly between calculated ones.", "barriers_from_the_first_layer_into_the_second_eV": {"r²SCAN": {"electrons": -0.751, "holes": -0.516}, "HSE06": {"electrons": -1.124, "holes": -0.787}, "dielectric-dependent hybrid": {"electrons": -1.3, "holes": -1.033}, "that hybrid with spin–orbit coupling": {"electrons": -1.823, "holes": -0.997}}, "calculated_alignment": "straddling (type I)", "layers": [{"material": "La₀.₅Y₀.₅Al₀.₂₅Sc₀.₇₅O₃", "is_an_ordered_model_of_an_alloy": true, "strains_along_the_cell_vectors_in_the_plane_percent": [0.0, 0.0], "principal_strains_in_the_plane_percent": [0.0, 0.0], "strain_along_the_growth_percent": 0.51, "mean_bonds_A": {"Al–O": 1.951, "Sc–O": 2.091}, "mean_B_O_B_angles_degrees": {"in the plane": 147.6, "across the plane": 146.4}, "electronic_permittivity_r2scan": 4.41, "share_of_exact_exchange": 0.227, "orbitals_of_the_edges_r2scan": {"valence": {"O 2p": 0.97, "La 5p": 0.006, "La 5d": 0.009, "Y 4d": 0.006}, "conduction": {"O 2p": 0.056, "Sc 3d": 0.604, "La 5d": 0.131, "La 4f": 0.187, "Y 4d": 0.019}}, "gap_eV": {"r²SCAN": 4.606, "HSE06": 5.912, "dielectric-dependent hybrid": 6.432, "that hybrid with spin–orbit coupling": 6.431}, "structure_before_relaxing_A": {"symbols": ["O", "O", "O", "O", "O", "O", "O", "O", "O", "O", "O", "O", "Al", "Sc", "Sc", "Sc", "La", "Y", "La", "Y"], "cell": [[5.565, 0.0, 0.0], [0.0, 5.565, 0.0], [0.0, 0.0, 7.871]], "positions": [[1.252125, 1.530375, -0.196752], [4.034625, 1.252125, 0.196752], [1.530375, 4.312875, -0.196752], [4.312875, 4.034625, 0.196752], [0.278282, 0.0, 1.96775], [2.504218, 2.7825, 1.96775], [1.252125, 1.530375, 4.132252], [4.034625, 1.252125, 3.738748], [1.530375, 4.312875, 4.132252], [4.312875, 4.034625, 3.738748], [-0.278282, 0.0, 5.90325], [3.060782, 2.7825, 5.90325], [0.0, 0.0, 0.0], [2.7825, 2.7825, 0.0], [0.0, 0.0, 3.9355], [2.7825, 2.7825, 3.9355], [2.7825, 0.0, 1.96775], [0.0, 2.7825, 1.96775], [2.7825, 0.0, 5.90325], [0.0, 2.7825, 5.90325]]}, "structure_after_relaxing_A": {"symbols": ["O", "O", "O", "O", "O", "O", "O", "O", "O", "O", "O", "O", "Al", "Sc", "Sc", "Sc", "La", "Y", "La", "Y"], "cell": [[5.565, 0.0, 0.0], [0.0, 5.565, 0.0], [0.066949, -0.067628, 7.911507]], "positions": [[1.13326, 1.538619, 7.499283], [4.040954, 1.127209, 0.362701], [1.590995, 4.370163, 7.548806], [4.49869, 3.958753, 0.412225], [0.493994, 0.234755, 1.874508], [2.154091, 2.864275, 1.967389], [1.109187, 1.675678, 4.483958], [3.907854, 1.057128, 3.565943], [1.724095, 4.440243, 4.345564], [4.522763, 3.821694, 3.427549], [5.137956, -0.302383, 6.037], [3.477858, 2.633097, 5.944118], [0.0, 0.0, -0.0], [2.7825, 2.7825, -0.0], [0.033475, -0.033814, 3.955754], [2.815975, 2.748686, 3.955754], [2.848388, -0.240972, 1.945985], [-0.049188, 2.481899, 1.881511], [2.783561, 0.173343, 5.965522], [0.116137, 3.015473, 6.029996]]}}, {"material": "BiScO₃", "is_an_ordered_model_of_an_alloy": false, "strains_along_the_cell_vectors_in_the_plane_percent": [-2.32, -2.32], "principal_strains_in_the_plane_percent": [-2.32, -2.32], "strain_along_the_growth_percent": 2.05, "mean_bonds_A": {"Sc–O": 2.101}, "mean_B_O_B_angles_degrees": {"in the plane": 142.7, "across the plane": 145.7}, "electronic_permittivity_r2scan": 6.05, "share_of_exact_exchange": 0.165, "orbitals_of_the_edges_r2scan": {"valence": {"O 2p": 0.759, "Sc 3d": 0.027, "Bi 6s": 0.194, "Bi 6p": 0.011}, "conduction": {"O 2s": 0.128, "O 2p": 0.108, "Sc 3s": 0.006, "Sc 4s": 0.011, "Sc 3d": 0.247, "Bi 6p": 0.5}}, "gap_eV": {"r²SCAN": 3.339, "HSE06": 4.001, "dielectric-dependent hybrid": 4.099, "that hybrid with spin–orbit coupling": 3.611}, "structure_before_relaxing_A": {"symbols": ["O", "O", "O", "O", "O", "O", "O", "O", "O", "O", "O", "O", "Sc", "Sc", "Sc", "Sc", "Bi", "Bi", "Bi", "Bi"], "cell": [[5.565, 0.0, 0.0], [0.0, 5.565, 0.0], [0.0, 0.0, 8.171128]], "positions": [[1.252125, 1.530375, -0.204272], [4.034625, 1.252125, 0.204272], [1.530375, 4.312875, -0.204272], [4.312875, 4.034625, 0.204272], [0.278258, 0.0, 2.042782], [2.504242, 2.7825, 2.042782], [1.252125, 1.530375, 4.289836], [4.034625, 1.252125, 3.881291], [1.530375, 4.312875, 4.289836], [4.312875, 4.034625, 3.881291], [-0.278258, 0.0, 6.128346], [3.060758, 2.7825, 6.128346], [0.0, 0.0, 0.0], [2.7825, 2.7825, 0.0], [0.0, 0.0, 4.085564], [2.7825, 2.7825, 4.085564], [2.7825, 0.0, 2.042782], [0.0, 2.7825, 2.042782], [2.7825, 0.0, 6.128346], [0.0, 2.7825, 6.128346]]}, "structure_after_relaxing_A": {"symbols": ["O", "O", "O", "O", "O", "O", "O", "O", "O", "O", "O", "O", "Sc", "Sc", "Sc", "Sc", "Bi", "Bi", "Bi", "Bi"], "cell": [[5.565, 0.0, 0.0], [0.0, 5.565, 0.0], [0.0, 0.0, 8.222367]], "positions": [[1.043664, 1.720632, 7.763314], [3.826164, 1.061868, 0.459053], [1.738836, 4.503132, 7.763314], [4.521336, 3.844368, 0.459053], [0.616025, 0.154135, 2.055592], [2.166475, 2.936635, 2.055592], [1.043664, 1.720632, 4.570237], [3.826164, 1.061868, 3.65213], [1.738836, 4.503132, 4.570237], [4.521336, 3.844368, 3.65213], [4.948975, -0.154135, 6.166776], [3.398525, 2.628365, 6.166776], [0.0, 0.0, -0.0], [2.7825, 2.7825, -0.0], [-0.0, 0.0, 4.111184], [2.7825, 2.7825, 4.111184], [2.838493, -0.204183, 2.055592], [-0.055993, 2.578317, 2.055592], [2.726507, 0.204183, 6.166776], [0.055993, 2.986683, 6.166776]]}}], "superlattice": {"thicknesses_A": {"BiScO₃": 22.6, "La₀.₅Y₀.₅Al₀.₂₅Sc₀.₇₅O₃": 25.7}, "atoms_held": [1, 3, 6, 8, 11, 14, 17, 20, 23, 26, 29, 31, 34, 36, 39, 42, 45, 48, 51, 53, 56, 59, 63, 66, 70, 73, 76, 79, 82, 85, 89, 92, 95, 98, 102, 105, 108, 111, 115, 118], "structure_before_relaxing_A": {"symbols": ["O", "O", "O", "O", "O", "O", "O", "O", "O", "O", "O", "O", "O", "O", "O", "O", "O", "O", "O", "O", "O", "O", "O", "O", "O", "O", "O", "O", "O", "O", "O", "O", "O", "Sc", "Sc", "Sc", "Sc", "Sc", "Sc", "Sc", "Sc", "Sc", "Sc", "Sc", "Bi", "Bi", "Bi", "Bi", "Bi", "Bi", "Bi", "Bi", "Bi", "Bi", "Bi", "O", "O", "O", "O", "O", "O", "O", "O", "O", "O", "O", "O", "O", "O", "O", "O", "O", "O", "O", "O", "O", "O", "O", "O", "O", "O", "O", "O", "O", "O", "O", "O", "O", "O", "O", "O", "O", "O", "O", "Al", "Al", "Al", "Sc", "Sc", "Sc", "Sc", "Sc", "Sc", "Sc", "Sc", "Sc", "Sc", "La", "La", "La", "Y", "Y", "Y", "La", "La", "La", "La", "Y", "Y", "Y"], "cell": [[5.565, 0.0, 0.0], [0.0, 5.565, 0.0], [0.217584, -0.219791, 48.323907]], "positions": [[1.261248, 1.500841, 47.864854], [1.043664, 1.720632, 7.763314], [1.043664, 1.720632, 15.985681], [3.826164, 1.061868, 8.68142], [3.826164, 1.061868, 16.903787], [1.95642, 4.283341, 47.864854], [1.738836, 4.503132, 7.763314], [1.738836, 4.503132, 15.985681], [4.521336, 3.844368, 8.68142], [4.521336, 3.844368, 16.903787], [0.616025, 0.154135, 2.055592], [0.616025, 0.154135, 10.277959], [0.616025, 0.154135, 18.500326], [2.166475, 2.936635, 2.055592], [2.166475, 2.936635, 10.277959], [2.166475, 2.936635, 18.500326], [1.043664, 1.720632, 4.570237], [1.043664, 1.720632, 12.792604], [1.043664, 1.720632, 21.014971], [3.826164, 1.061868, 3.65213], [3.826164, 1.061868, 11.874497], [3.826164, 1.061868, 20.096864], [1.738836, 4.503132, 4.570237], [1.738836, 4.503132, 12.792604], [1.738836, 4.503132, 21.014971], [4.521336, 3.844368, 3.65213], [4.521336, 3.844368, 11.874497], [4.521336, 3.844368, 20.096864], [4.948975, 5.410865, 6.166776], [4.948975, 5.410865, 14.389143], [3.398525, 2.628365, 6.166776], [3.398525, 2.628365, 14.389143], [3.398525, 2.628365, 22.61151], [0.0, 0.0, -0.0], [5.565, 0.0, 8.222367], [5.565, 0.0, 16.444734], [2.7825, 2.7825, 8.222367], [2.7825, 2.7825, 16.444734], [5.565, 0.0, 4.111184], [5.565, 0.0, 12.333551], [5.565, 0.0, 20.555918], [2.7825, 2.7825, 4.111184], [2.7825, 2.7825, 12.333551], [2.7825, 2.7825, 20.555918], [2.838493, 5.360817, 2.055592], [2.838493, 5.360817, 10.277959], [2.838493, 5.360817, 18.500326], [5.509007, 2.578317, 2.055592], [5.509007, 2.578317, 10.277959], [5.509007, 2.578317, 18.500326], [2.726507, 0.204183, 6.166776], [2.726507, 0.204183, 14.389143], [0.055993, 2.986683, 6.166776], [5.620993, 2.986683, 14.389143], [5.620993, 2.986683, 22.61151], [1.083048, 1.58934, 24.177162], [1.149997, 1.521712, 32.088669], [1.216946, 1.454084, 40.000176], [4.057691, 1.110302, 24.952087], [4.12464, 1.042674, 32.863594], [4.191589, 0.975046, 40.775101], [4.040954, 1.127209, 0.362701], [1.540783, 4.420884, 24.226685], [1.607732, 4.353256, 32.138192], [1.674681, 4.285628, 40.049699], [4.515427, 3.941846, 25.001611], [4.582376, 3.874218, 32.913118], [4.649325, 3.80659, 40.824625], [4.49869, 3.958753, 0.412225], [0.510731, 0.217848, 26.463894], [0.57768, 0.15022, 34.375401], [0.644629, 0.082592, 42.286908], [2.170828, 2.847368, 26.556775], [2.237777, 2.77974, 34.468282], [2.304726, 2.712112, 42.379789], [1.125924, 1.658771, 29.073344], [1.192873, 1.591143, 36.984851], [1.259822, 1.523515, 44.896358], [3.924591, 1.040221, 28.155329], [3.99154, 0.972593, 36.066836], [4.058489, 0.904965, 43.978343], [1.740832, 4.423336, 28.93495], [1.807781, 4.355708, 36.846457], [1.87473, 4.28808, 44.757964], [4.5395, 3.804787, 28.016935], [4.606449, 3.737159, 35.928442], [4.673398, 3.669531, 43.839949], [5.087744, 5.313338, 22.714879], [5.154693, 5.24571, 30.626386], [5.221642, 5.178082, 38.537893], [5.288591, 5.110454, 46.4494], [3.494595, 2.61619, 30.533504], [3.561544, 2.548562, 38.445011], [3.628493, 2.480934, 46.356518], [5.581737, -0.016907, 24.589386], [5.648686, -0.084535, 32.500893], [5.715635, -0.152163, 40.4124], [2.799237, 2.765593, 24.589386], [2.866186, 2.697965, 32.500893], [2.933135, 2.630337, 40.4124], [2.7825, 2.7825, -0.0], [5.615212, -0.050721, 28.54514], [5.682161, -0.118349, 36.456647], [5.74911, -0.185977, 44.368154], [2.832712, 2.731779, 28.54514], [2.899661, 2.664151, 36.456647], [2.96661, 2.596523, 44.368154], [2.865125, 5.307121, 26.535371], [2.932074, 5.239493, 34.446878], [2.999023, 5.171865, 42.358385], [5.532549, 2.464992, 26.470897], [5.599498, 2.397364, 34.382404], [5.666447, 2.329736, 42.293911], [2.733349, 0.224064, 22.643401], [2.800298, 0.156436, 30.554908], [2.867247, 0.088808, 38.466415], [2.934196, 0.02118, 46.377922], [5.697874, 2.998566, 30.619382], [0.199823, 2.930938, 38.530889], [0.266772, 2.86331, 46.442396]]}, "structure_after_relaxing_A": {"symbols": ["O", "O", "O", "O", "O", "O", "O", "O", "O", "O", "O", "O", "O", "O", "O", "O", "O", "O", "O", "O", "O", "O", "O", "O", "O", "O", "O", "O", "O", "O", "O", "O", "O", "Sc", "Sc", "Sc", "Sc", "Sc", "Sc", "Sc", "Sc", "Sc", "Sc", "Sc", "Bi", "Bi", "Bi", "Bi", "Bi", "Bi", "Bi", "Bi", "Bi", "Bi", "Bi", "O", "O", "O", "O", "O", "O", "O", "O", "O", "O", "O", "O", "O", "O", "O", "O", "O", "O", "O", "O", "O", "O", "O", "O", "O", "O", "O", "O", "O", "O", "O", "O", "O", "O", "O", "O", "O", "O", "O", "Al", "Al", "Al", "Sc", "Sc", "Sc", "Sc", "Sc", "Sc", "Sc", "Sc", "Sc", "Sc", "La", "La", "La", "Y", "Y", "Y", "La", "La", "La", "La", "Y", "Y", "Y"], "cell": [[5.565, 0.0, 0.0], [0.0, 5.565, 0.0], [0.217584, -0.219791, 48.323907]], "positions": [[1.273131, 1.47588, 47.831537], [1.043664, 1.720632, 7.763314], [1.048443, 1.716775, 15.978523], [3.826164, 1.061868, 8.68142], [3.835153, 1.064331, 16.922541], [1.795631, 4.175177, 47.864171], [1.738836, 4.503132, 7.763314], [1.742055, 4.501697, 15.98318], [4.521336, 3.844368, 8.68142], [4.536161, 3.834544, 16.901637], [0.607263, 0.163147, 2.09239], [0.616025, 0.154135, 10.277959], [0.612052, 0.162313, 18.504165], [2.149013, 2.939343, 2.102878], [2.166475, 2.936635, 10.277959], [2.163386, 2.91983, 18.478224], [1.044488, 1.726788, 4.599112], [1.043664, 1.720632, 12.792604], [1.098115, 1.670084, 21.070007], [3.818856, 1.070584, 3.681157], [3.826164, 1.061868, 11.874497], [3.800432, 1.014848, 20.172664], [1.737748, 4.515069, 4.588417], [1.738836, 4.503132, 12.792604], [1.708236, 4.466982, 20.940335], [4.525838, 3.849112, 3.680891], [4.521336, 3.844368, 11.874497], [4.508537, 3.838628, 20.108796], [4.947921, 5.419824, 6.179779], [4.948975, 5.410865, 14.389143], [3.396987, 2.637178, 6.180729], [3.398525, 2.628365, 14.389143], [3.346823, 2.657469, 22.567348], [-0.01875, 0.02772, 0.038981], [5.565, 0.0, 8.222367], [5.56783, 0.002319, 16.450056], [2.7825, 2.7825, 8.222367], [2.78565, 2.7791, 16.439019], [5.564215, 0.014485, 4.134935], [5.565, 0.0, 12.333551], [5.580283, -0.010047, 20.579607], [2.776004, 2.791974, 4.13875], [2.7825, 2.7825, 12.333551], [2.760098, 2.776963, 20.523356], [2.826446, 5.37559, 2.106387], [2.838493, 5.360817, 10.277959], [2.829971, 5.357742, 18.527021], [5.499749, 2.611379, 2.080161], [5.509007, 2.578317, 10.277959], [5.503239, 2.585522, 18.498499], [2.72493, 0.21375, 6.182526], [2.726507, 0.204183, 14.389143], [0.05365, 2.995905, 6.183352], [5.620993, 2.986683, 14.389143], [5.612707, 2.980981, 22.673286], [1.11267, 1.561762, 24.210748], [1.149997, 1.521712, 32.088669], [1.215422, 1.452585, 39.994354], [4.074532, 1.13409, 24.948082], [4.12464, 1.042674, 32.863594], [4.188341, 0.96616, 40.759378], [3.750115, 1.021323, 0.452298], [1.586367, 4.46232, 24.27381], [1.607732, 4.353256, 32.138192], [1.676355, 4.280988, 40.037673], [4.515723, 3.962986, 24.992609], [4.582376, 3.874218, 32.913118], [4.651582, 3.797799, 40.809058], [4.492946, 3.842412, 0.495561], [0.502193, 0.223177, 26.474512], [0.57768, 0.15022, 34.375401], [0.647803, 0.068493, 42.256414], [2.175181, 2.842519, 26.551783], [2.237777, 2.77974, 34.468282], [2.306303, 2.712225, 42.369335], [1.120624, 1.667617, 29.070459], [1.192873, 1.591143, 36.984851], [1.280419, 1.497399, 44.845542], [3.923115, 1.048135, 28.156381], [3.99154, 0.972593, 36.066836], [4.075452, 0.91712, 43.922119], [1.740756, 4.430832, 28.929161], [1.807781, 4.355708, 36.846457], [1.849613, 4.253363, 44.753805], [4.535775, 3.811008, 28.012655], [4.606449, 3.737159, 35.928442], [4.673611, 3.659676, 43.80618], [5.111484, 5.412732, 22.689585], [5.153688, 5.246961, 30.62692], [5.221642, 5.178082, 38.537893], [5.217803, 5.082818, 46.347275], [3.49254, 2.620178, 30.532455], [3.561544, 2.548562, 38.445011], [3.667246, 2.442302, 46.372816], [5.586596, -0.019611, 24.591509], [5.648686, -0.084535, 32.500893], [5.714736, -0.158597, 40.399189], [2.803564, 2.767793, 24.589162], [2.866186, 2.697965, 32.500893], [2.933737, 2.626124, 40.406413], [2.750095, 2.805882, 0.041967], [5.611493, -0.046054, 28.546396], [5.682161, -0.118349, 36.456647], [5.742955, -0.19513, 44.319397], [2.831579, 2.738434, 28.544301], [2.899661, 2.664151, 36.456647], [2.987216, 2.595077, 44.35801], [2.858624, 5.322542, 26.526922], [2.932074, 5.239493, 34.446878], [2.995734, 5.166148, 42.335559], [5.53185, 2.468663, 26.481407], [5.599498, 2.397364, 34.382404], [5.669755, 2.316731, 42.273133], [2.733097, 0.188026, 22.600994], [2.798167, 0.158555, 30.553629], [2.867247, 0.088808, 38.466415], [2.913292, 0.048289, 46.352813], [5.696165, 3.000285, 30.623153], [0.199823, 2.930938, 38.530889], [0.297396, 2.877705, 46.345463]]}}, "run_times": ["r²SCAN relaxation of a strained layer in the DFT code, 4 runs (20 atoms): 39 to 63 s each on 16 vCPUs (AMD EPYC, Intel Xeon).", "r²SCAN bands and permittivity of a strained layer in the DFT code, 2 runs (20 atoms): 49 to 65 s each on 16 vCPUs (AMD EPYC).", "r²SCAN, HSE06, dielectric-dependent hybrid and spin–orbit levels of a strained layer in the DFT code, 2 runs (20 atoms): 112 to 137 s each on 16 vCPUs (AMD EPYC).", "r²SCAN relaxation of the superlattice (120 atoms): 187 s on 16 vCPUs (AMD EPYC)."]}